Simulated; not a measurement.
{"formula": "CsRb2CdF5", "space_group": "Immm", "property": "refractive index and optical absorption", "method": {"name": "r²SCAN by independent particles, moved to HSE06's gap, without excitons, local fields, phonons or spin–orbit coupling", "program": "dft", "known_error": "In our tests on 54 crystals with direct gaps over 1.2 eV, it missed the refractive index measured below the gap by 3% on average, while Abbe numbers were about a quarter too high, and absorption near the edge was often only half the measured."}, "notes": ["The onsets rest on HSE06's gap, which is too narrow in such halides, and leave out excitons, which lower a real edge and so take back part of that error. In our tests on five, that gap lay from 1.5 eV under the measured edge of absorption to 0.3 above it.", "The remaining notes are on the crystal's structure and ground state.", "The gap of a halide in r²SCAN is typically 25 to 35% too narrow, by our tests."], "structure": {"cell": {"a": 4.397, "b": 6.518, "c": 13.11}, "sites": [["Cs", "2a", 0, 0, 0], ["Rb", "4j", 0.5, 0, 0.2866], ["Cd", "2c", 0.5, 0.5, 0], ["F", "2d", 0.5, 0, 0.5], ["F", "8l", 0, 0.2343, 0.3752]], "relaxed_in": "r²SCAN", "starting_structure": "a calculated one from the Alexandria database"}, "values": {"refractive_index_at_long_wavelengths": 1.48, "electronic_permittivity": 2.19, "refractive_index_at_589_nm": 1.49, "birefringence_at_long_wavelengths": 0.007, "birefringence_at_589_nm": 0.008, "abbe_number": 80, "onset_of_direct_absorption_at_1_per_μm_eV": 7.18, "onset_above_band_gap_eV": 0.88, "onset_of_direct_absorption_at_10_per_μm_eV": 7.84, "direct_absorption_at_589_nm_per_μm": 0, "efficiency_of_an_ideal_solar_cell_0.5_μm_thick_by_direct_absorption_percent": 0.0}, "ground_state": {"method": "r²SCAN", "program": "dft", "energy_above_hull_meV_per_atom": 3, "magnetic_order": "none"}, "notes_on_the_results": {"notes": ["Every transition is moved up by 1.26 eV, which makes the least direct gap 6.51 eV, as in HSE06. The band gap in HSE06 is 6.30 eV, and without phonons nothing is absorbed between the two.", "The transition across r²SCAN's least direct gap, at Γ, is forbidden or nearly so: its Kane energy 2|p|²/m is under 0.01 eV. The first transition at that point whose mean Kane energy is 1 eV or more lies 0.61 eV higher.", "Direct absorption that is under 1 per μm, but can still matter in a thick piece, begins at the least direct gap of 6.51 eV.", "Some polarisation reaches 1 per μm at 7.12 eV, and at 7.39 eV all of them do, a spread of 0.27 eV. By axis, it is first reached at 7.37 eV along a, 7.12 eV along b and 7.39 eV along c.", "Up to 14 eV, the mean ε₂, smoothed by 0.1 eV, has peaks of 1.1 at 8.7 eV and 1.6 at 11.1 eV."]}, "run_times": {"this_property": ["HSE06 single point with band energies (9 atoms, 36 k-points, bands at 4 k-points): 18 s on 16 vCPUs (Intel Xeon).", "r²SCAN single point with independent-particle optics (9 atoms, 120 k-points, 60-point k-mesh for the optics, 78 bands, k·p interpolation between the k-points): 56 s on 4 vCPUs (Intel Xeon).", "r²SCAN single point with independent-particle optics (9 atoms, 120 k-points, 1 k-point for the optics, 22 empty bands): 20 s on 4 vCPUs (Intel Xeon).", "Together these used 9.9 vCPU-minutes."]}}